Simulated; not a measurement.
{"formula": "Na2AgPuI6", "space_group": "R3", "property": "Bader charges", "method": {"name": "r²SCAN+U (U = 1 eV on Pu), with Bader's analysis of the density", "program": "our DFT code", "known_error": "In our tests on over 100 crystals, our DFT code's and VASP's mean charges of an element differed by 0.01 e in the median, and by about 0.3 e at most, in perchlorates, where our DFT code's match a calculation with all the electrons."}, "notes": ["A Bader charge is not an oxidation state: in a salt it's usually smaller, and in an alloy it also counts how the atoms share the space.", "Our own script averages the atoms' charges, and gives any maximum of the density on a bond between two like atoms of a non-metal or metalloid to those atoms.", "The values leave out spin–orbit coupling.", "The remaining notes are on the crystal's structure and ground state.", "r²SCAN+U can choose the wrong magnetic order, or give one to a crystal that really has none."], "caution": "The crystal's structure or ground state is in some doubt; see the notes after the results.", "structure": {"cell": {"a": 7.865, "c": 21.502}, "sites": [["Na", "3a", 0, 0, 0], ["Na", "3a", 0, 0, 0.4947], ["Ag", "3a", 0, 0, 0.1911], ["Pu", "3a", 0, 0, 0.6842], ["I", "9b", 0.0264, 0.6832, 0.2617], ["I", "9b", 0.0331, 0.3435, 0.7646]], "relaxed_in": "r²SCAN+U (U = 1 eV on Pu)", "starting_structure": "a calculated one from the Alexandria database"}, "values": {"mean_charges_e": {"Na": 0.87, "Ag": 0.45, "Pu": 1.79, "I": -0.66}, "mean_basin_volumes_Å3": {"Na": 10.4, "Ag": 22.0, "Pu": 23.1, "I": 52.1}}, "ground_state": {"method": "r²SCAN+U", "program": "our DFT code", "energy_above_hull_meV_per_atom": 29, "magnetic_order": "ferromagnetic", "kind_of_order_is_decided_in_this_method": false}, "notes_on_the_results": {"notes": ["The remaining notes are on the crystal's structure and ground state.", "The ground state's moments on plutonium are the spins alone, without the orbital moments that spin–orbit coupling brings. The real moments on plutonium, and their order, may be quite different, or they may vanish.", "The magnetic order is undecided, since the lowest states are too close to rank with confidence. The spins lie 7.9 Å or more apart and hardly couple, so they would be paramagnetic at all but the lowest temperatures.", "The gap depends on the order: in r²SCAN+U and on the same k-points, another state, with opposed spins and no net moment, has a gap that is 0.10 eV wider.", "An order of the f orbitals strains the crystal by up to 0.3% and shifts atoms by up to 0.01 Å, which is averaged out in the structure that is given."]}, "run_times": {"this_property": ["Our DFT code, r²SCAN+U single point with Bader charges (10 atoms, 144 k-points, spin-polarised): 3.0 min on 16 vCPUs (Intel Xeon)."]}}